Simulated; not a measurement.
{"formula": "C16H16N2O2S2", "space_group": "C2/c", "property": "Bader charges", "method": {"name": "r²SCAN+rVV10, with Bader's analysis of the density", "program": "our DFT code", "known_error": "In our tests on over 100 crystals, our DFT code's and VASP's mean charges of an element differed by 0.01 e in the median, and by about 0.3 e at most, in perchlorates, where our DFT code's match a calculation with all the electrons."}, "notes": ["Sites are numbered by element in the order of the structure's list, and are given only where an element's atoms differ by 0.05 e or more.", "A Bader charge is not an oxidation state: in a salt it's usually smaller, and in an alloy it also counts how the atoms share the space.", "Our own script averages the atoms' charges, and gives any maximum of the density on a bond between two like atoms of a non-metal or metalloid to those atoms.", "The remaining notes are on the crystal's structure and ground state.", "In a crystal of molecules, the gap in r²SCAN+rVV10 was typically 35 to 45% narrower than by G₀W₀ in our tests."], "values": {"mean_charges_e": {"C": 0.24, "H": 0.07, "O": -1.23, "N": -1.3, "S": 0.01}, "charges_of_unlike_sites_e": {"C1": 1.51, "C2": 0.31, "C3": -0.04, "C4": -0.04, "C5": -0.05, "C6": 0.32, "C7": -0.04, "C8": -0.04, "H1": 0.07, "H2": 0.07, "H3": 0.06, "H4": 0.05, "H5": 0.05, "H6": 0.1, "H7": 0.08, "H8": 0.08}, "mean_basin_volumes_Å3": {"C": 10.2, "H": 6.3, "O": 17.6, "N": 10.9, "S": 25.4}}, "structure": {"cell": {"a": 15.306, "b": 9.426, "c": 11.113, "beta": 107.65}, "sites": [["C", "8f", 0.0413, 0.1321, 0.1165], ["C", "8f", 0.1095, 0.2653, 0.9816], ["C", "8f", 0.1314, 0.4493, 0.2849], ["C", "8f", 0.1556, 0.4419, 0.7167], ["C", "8f", 0.1917, 0.4066, 0.4002], ["C", "8f", 0.1988, 0.0788, 0.1222], ["C", "8f", 0.2229, 0.0293, 0.5531], ["C", "8f", 0.2405, 0.3762, 0.7634], ["H", "8f", 0.0386, 0.2844, 0.9268], ["H", "8f", 0.066, 0.3961, 0.2482], ["H", "8f", 0.1087, 0.407, 0.6273], ["H", "8f", 0.1486, 0.2333, 0.9189], ["H", "8f", 0.1395, 0.3623, 0.031], ["H", "8f", 0.1745, 0.0622, 0.4644], ["H", "8f", 0.1714, 0.3223, 0.4524], ["H", "8f", 0.2399, 0.21, 0.2875], ["O", "8f", 0.0287, 0.202, 0.4128], ["N", "8f", 0.1129, 0.1506, 0.0714], ["S", "8f", 0.0602, 0.0155, 0.7299]], "relaxed_in": "r²SCAN+rVV10", "starting_structure": "a measured one from the Crystallography Open Database"}, "ground_state": {"method": "r²SCAN+rVV10", "program": "our DFT code", "energy_above_hull_meV_per_atom": 189, "magnetic_order": "none"}, "notes_on_the_results": {"notes": ["The basins leave out 3% of the cell, where the density is under 0.001 electrons per bohr³.", "The remaining notes are on the crystal's structure and ground state.", "Its volume ends 8% smaller than in the measured structure from which it began. The calculation leaves out thermal and zero-point expansion."]}, "run_times": {"this_property": ["Our DFT code, r²SCAN+rVV10 single point with Bader charges (76 atoms, 72 k-points): 48 s on 16 vCPUs (Intel Xeon)."]}}